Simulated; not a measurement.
{"formula": "La6Co2Rh", "space_group": "P-31m", "property": "one free layer's structure and bands, and the energy to peel it off the crystal", "method": {"name": "r²SCAN+rVV10", "program": "dft", "known_error": "In our tests its exfoliation energies lay within the wide scatter of measurements for three crystals and 35% under the one measurement for a fourth, and of gapless layers only graphene has been compared, whose work function it put 0.3 eV too low."}, "notes": ["The layer's values leave out spin–orbit coupling.", "The layer was relaxed with about 14 Å of vacuum between its images, keeping its symmetry, and wasn't tested for distortions or unstable vibrations. Its cell is converged to about 0.3% by its stress, with any steps made between relaxations in fixed cells.", "The space group and the ground state are the bulk crystal's, as are the sizes of the errors in the later notes, though their warnings about the method hold for the layer too.", "The remaining notes are on the crystal's structure and ground state.", "r²SCAN puts the magnetic metals Cr, Fe and Co too low in energy beside many of their compounds, so one that has been made can seem unstable, most of all where that element is among its competing phases."], "caution": "Some of these results are doubtful; see the notes after them.", "values": {"exfoliation_energy_meV_per_Å2": 52.8, "exfoliation_energy_meV_per_atom": 253, "exfoliation_energy_from_a_better_stacking_meV_per_Å2": 58.4, "layer_band_gap_eV": 0.0, "layer_states_at_fermi_level_per_eV_per_atom": 0.87, "layer_work_function_eV": 2.69, "layer_magnetic_order": "none", "layer_thickness_between_outermost_nuclei_Å": 2.85, "layer_strain_when_freed_percent": 1.3, "layer_spacing_in_the_crystal_Å": 6.53, "shortest_contact_between_layers_Å": 4.19}, "structure": {"free_layer": {"layer_group_in_its_standard_setting": "p-31m", "cell": {"a": 7.145, "b": 7.145, "gamma": 120.0}, "columns": ["element", "x", "y", "height_Å"], "atoms": [["La", 0.0, 0.3439, -1.425], ["La", 0.3439, 0.0, -1.425], ["La", 0.6561, 0.6561, -1.425], ["La", 0.0, 0.6561, 1.425], ["La", 0.3439, 0.3439, 1.425], ["La", 0.6561, 0.0, 1.425], ["Co", 0.3333, 0.6667, 0.0], ["Co", 0.6667, 0.3333, 0.0], ["Rh", 0.0, 0.0, 0.0]], "relaxed_in": "r²SCAN+rVV10"}, "bulk_crystal": {"cell": {"a": 7.055, "c": 6.531}, "sites": [["La", "6k", 0.3434, 0, 0.2271], ["Co", "2c", "1/3", "2/3", 0], ["Rh", "1a", 0, 0, 0]], "relaxed_in": "r²SCAN+rVV10", "starting_structure": "a calculated one from the Alexandria database"}}, "ground_state": {"method": "r²SCAN+rVV10", "program": "dft", "energy_above_hull_meV_per_atom": 117, "magnetic_order": "none"}, "notes_on_the_results": {"notes": ["Those differ slightly, which adds to the error of any difference between the runs, and can by itself fail a check.", "By an estimate from runs of rigid layers, the crystal would gain 5.7 meV/Å² by sliding its layers to another stacking.", "The shortest contact between the crystal's layers is La–La, which may be partly a chemical bond, unlike those in the van der Waals crystals of our tests."]}, "run_times": {"this_property": ["r²SCAN+rVV10 single point, 6 runs (9 atoms, 640 k-points): 17 to 47 s each on 16 vCPUs (AMD EPYC), summing to 2.8 min.", "r²SCAN+rVV10 single point, 2 runs (9 atoms, 64 k-points, cell with vacuum): 44 to 46 s each on 4 vCPUs (AMD EPYC).", "r²SCAN+rVV10 single point, 2 runs (9 atoms, 64 k-points, spin-polarised, cell with vacuum): 54 to 58 s each on 16 vCPUs (AMD EPYC).", "r²SCAN+rVV10 relaxation in a fixed cell, 3 runs (9 atoms, 64 k-points, cell with vacuum): from 44 s (3 steps) to 75 s (4 steps) on 16 vCPUs (AMD EPYC), summing to 3.0 min.", "r²SCAN+rVV10 single point with band energies (9 atoms, 64 k-points, bands at 53 k-points, cell with vacuum): 32 s on 16 vCPUs (AMD EPYC).", "Together these used 2.3 vCPU-hours."]}}